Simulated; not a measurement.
{"formula": "Cs3LiPa2Se6", "space_group": "C2/m", "property": "refractive index and optical absorption", "method": {"name": "r²SCAN+rVV10 by independent particles, moved to HSE06's gap, without excitons, local fields, phonons or spin–orbit coupling", "program": "dft", "known_error": "We have no test on magnets, and in our tests on 54 other crystals with direct gaps over 1.2 eV, it missed the refractive index measured below the gap by 3% on average."}, "notes": ["Spin–orbit coupling, which is left out, splits a partly filled f shell, and may change the gap and this spectrum markedly.", "The onsets share the error of HSE06's gap. We have no test on such magnets, and in our tests on four magnetic dioxides of actinides HSE06 missed the measured gap by 0.3 eV on average.", "Coordinates of k are in the reciprocal axes of the conventional cell.", "The remaining notes are on the crystal's structure and ground state.", "Few compounds of Pa have been made, so a missing competing phase is likelier than usual.", "A partly filled 5f shell has several states in r²SCAN, and a calculation can end in one that is up to 0.1 eV per atom above the lowest, with another gap and another ranking of the magnetic orders.", "r²SCAN puts the filled 5f levels of protactinium too high and the empty ones too low, so the real gap may be much wider than r²SCAN's.", "With spin–orbit coupling a gap in r²SCAN+rVV10 is usually too narrow, so it needn't be nearer the real one than the gap without.", "r²SCAN+rVV10 can choose the wrong magnetic order, or give one to a crystal that really has none."], "caution": "Some of these results are doubtful; see the notes after them.", "values": {"refractive_index_at_long_wavelengths": 2.17, "electronic_permittivity": 4.69, "refractive_index_at_589_nm": 2.28, "refractive_index_at_589_nm_by_polarisation": {"perpendicular to the ab plane": 2.23, "along b": 2.3, "along a": 2.3}, "birefringence_at_long_wavelengths": 0.063, "birefringence_at_589_nm": 0.076, "abbe_number": null, "onset_of_direct_absorption_at_1_per_μm_eV": 2.3, "onset_above_band_gap_eV": 0.07, "onset_of_direct_absorption_at_10_per_μm_eV": 4.28, "direct_absorption_at_589_nm_per_μm": 0, "efficiency_of_an_ideal_solar_cell_0.5_μm_thick_by_direct_absorption_percent": 12.1}, "structure": {"cell": {"a": 7.404, "b": 12.855, "c": 8.63, "beta": 106.39}, "sites": [["Cs", "2a", 0, 0, 0], ["Cs", "4g", 0, 0.3418, 0], ["Li", "2d", 0, 0.5, 0.5], ["Pa", "4h", 0, 0.1671, 0.5], ["Se", "4i", 0.2177, 0, 0.683], ["Se", "8j", 0.2363, 0.3262, 0.6894]], "relaxed_in": "r²SCAN+rVV10", "starting_structure": "a calculated one from the Alexandria database"}, "ground_state": {"method": "r²SCAN+rVV10", "program": "dft", "energy_above_hull_meV_per_atom": 18, "magnetic_order": "antiferromagnetic"}, "notes_on_the_results": {"notes": ["Every transition is moved up by 1.44 eV, which makes the least direct gap 2.23 eV, as in HSE06. That is also its band gap.", "The transition across r²SCAN+rVV10's least direct gap, at the zone-boundary point k = (0.5, 0.5, −0.5), is weak: its Kane energy 2|p|²/m is 0.01 eV, as a mean over polarisations. The first transition at that point whose mean Kane energy is 1 eV or more lies 2.23 eV higher.", "The polarisations' onsets lie close together: their spread, from where one reaches 1 per μm to where all do, is 0.06 eV.", "Up to 9 eV, the mean ε₂, smoothed by 0.1 eV, has peaks of 0.30 at 3.0 eV, 5.8 at 5.1 eV and 7.5 at 8.3 eV.", "The mean index rises by 0.0968 from 656 to 486 nm, for an Abbe number of 13.2, which doesn't count, since the crystal absorbs at or near those wavelengths.", "Sunlight (AM1.5G) offers 10.1 mA/cm² above the band gap of 2.23 eV, of which a film 500 nm thick on a mirror, with no reflection at its front, absorbs 6.8. With only the radiative loss of a perfect absorber with that gap, a film's efficiency would be 12.1%. That is as uncertain as the absorption near the edge.", "The shift exceeds the gap that it corrects, so the strength of the absorption near the edge is uncertain. Where that absorption is strong, the index is uncertain too, even at long wavelengths. In a magnet one shift for all transitions is crude, and those within an ion's own shell, which colour many such crystals, are missing. With Pa, spin–orbit coupling could lower the edge by anything from almost nothing to about 1.2 eV, and no value from this spectrum is corrected for that. If p, d or f levels of Pa form a band edge, spin–orbit coupling mixes them, which can brighten a weak or forbidden transition, though not one that parity forbids. r²SCAN+rVV10 misplaces the f levels of Pa, so the transitions from or to them are unreliable.", "The remaining notes are on the crystal's structure and ground state.", "The ground state's moments on protactinium are the spins alone, without the orbital moments that spin–orbit coupling brings. The real moments on protactinium, and their order, may be quite different, or they may vanish."]}, "run_times": {"this_property": ["HSE06 single point with band energies, 2 runs (12 atoms, 3×3×3 k-mesh, bands at 5 k-points, spin-polarised): 7.8 to 9.8 min each on 16 vCPUs (Intel Xeon).", "PBEsol+U single point, 2 runs (12 atoms, 8 k-points, spin-polarised): 34 to 59 s each on 4 vCPUs (Intel Xeon).", "PBEsol+U search for the lowest filling of the orbitals (12 atoms, 8 k-points, spin-polarised, light settings): 48 s on 4 vCPUs (Intel Xeon).", "r²SCAN+rVV10 single point with independent-particle optics, 2 runs (12 atoms, 100 k-points, spin-polarised): 3.4 min (1 k-point for the optics, 44 empty bands) and 24 min (93 empty bands, k·p interpolation between the k-points) on 16 vCPUs (Intel Xeon).", "Together these used 12 vCPU-hours."]}}